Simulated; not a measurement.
{"step": "NH3* → NH2* + H*", "face": "IrAl(110)", "about": "Part of a network of reactions for the thermal atomic layer deposition of IrAl on itself. The slab was cut from the crystal at rev-vdW-DF2's lattice (a = 3.006 Å), and is 6.5 Å thick, with its lowest 50% of atoms held and Al and Ir outermost. In rev-vdW-DF2 it had the lowest surface energy, by only 1 to 3%, of 8 endings of 5 low-index faces that aren't polar, each in its smallest cell, at chemical potentials midway between those of the film's equilibria with its two neighbouring solids. In rev-vdW-DF2's tests of this slab with Cl, CO and an adatom, a finer k-mesh than the energies' moved an energy of adsorption by up to 0.04 eV (2.2%), a wider cell (where the site was the same) by 0.02 eV (1.0%), and more held layers by 0.08 eV (4.1%), where the percentages are of those energies' mean size.", "method": "Plane-wave PAW DFT in our DFT code. rev-vdW-DF2 made the structures and vibrations, from starts that learned potentials proposed, and r²SCAN+rVV10, optB88-vdW and RPBE are single points on those structures. optB88-vdW is close kin to rev-vdW-DF2, so their agreement shows little, and RPBE has no dispersion, so it binds large fragments too weakly. A star marks what is adsorbed. Each fragment is alone in its cell on a clean face, where a film that grows is crowded and rough. Energies are electronic, with no zero-point energy unless they say so. The slab is Al32Ir32, with its lowest 32 atoms held, in a cell of 1.02 nm² by 22.5 Å, with a dipole correction. Its k-mesh is 2×2 shifted for structures and 3×3 for energies, which are extrapolated from a Gaussian smearing of 0.2 eV. Each energy had a search for lower electronic states. rev-vdW-DF2's also tested for a magnet, and the other methods have spin only where it found one. Wavenumbers are with the slab held still, so by the reduced mass the stretch of a bond to one of its atoms is too low, by up to about half where that atom is much the lighter. Reactants and products are each at their lowest found, and apart, from runs that aren't among those timed here. Free molecules and solids were relaxed in rev-vdW-DF2 too, in cells and meshes of their own, and each method has one cutoff for them and the slab. Atoms count as bonded within 1.22 times the sum of their covalent radii plus 0.1 Å, and hollows of different stacking aren't told apart.", "search": "The learned potential PET-MAD began 18 scans and 40 guesses with the bonds half made, and refined the lowest, which it also tried at 24 other places. Another learned potential climbed from 32 copies of the lowest tops. DFT tried 4 of the lowest paths, and a lower one may exist. Moves between sites and conformers are taken to be faster than the step. One calculator jumped between all these structures, which is the likely cause of any warning on its trajectory's energy.", "known_errors": ["Against 15 barriers of small molecules on Ru, Rh, Ir and NiAl, derived from measurements (three are those of functionals that match molecular beams, one of them RPBE), the mean absolute error was 0.41 eV (46% of the mean size) in rev-vdW-DF2, 0.50 (55%) in r²SCAN+rVV10, 0.35 (39%) in optB88-vdW and 0.16 (18%) in RPBE. On average rev-vdW-DF2 put the 7 from the gas 0.56 eV (77%) too low, the 5 splittings on the surface 0.29 eV (31%) too low and the 3 recombinations 0.28 eV (22%) too high. In rev-vdW-DF2, 29 differences between them of over 0.2 eV (0.87 on average) were 58% off, and 86% had the right sign. So rev-vdW-DF2 missed our pass mark (0.2 eV and 25%, with differences under 50% off and 85% right in sign). RPBE met it. Trends between faces are barely tested. No measured case had a halogen, a precursor or a large ligand, or was on Mo or a silicide.", "A random 162 steps were searched again on PET-MAD alone, about three times as hard and from another seed. In rev-vdW-DF2 its top was over 0.1 eV lower (about 14% of a typical barrier) in 24, and that much higher in 11. Only 10 of the lower ones were converged saddles that lead to the products, and those were at most 0.5 eV lower.", "As a test of the program alone, VASP made r²SCAN+rVV10 single points on the same structures for 1099 steps of smaller fragments without spin. Its barriers differed from our DFT code's by a mean 0.004 eV (0.6% of their mean size), and by at most 0.03."], "outcome": "The top is a saddle that was converged on DFT's forces, with a negative curvature along its mode. DFT relaxations from its two sides gave the structures before and after it. Those could stop at 0.05 eV/Å, so either may be a shelf and no true minimum.", "top_above_the_reactants_eV": {"rev-vdW-DF2": 1.06, "r²SCAN+rVV10": 1.24, "optB88-vdW": 0.99, "RPBE": 1.09, "range": "0.25 eV, 23% of their mean size (0.25 eV without RPBE)"}, "top_above_the_free_molecule_eV": {"rev-vdW-DF2": 0.12, "r²SCAN+rVV10": 0.13, "optB88-vdW": 0.1, "RPBE": 0.6, "range": "0.50 eV, 211% of their mean size (0.03 eV without RPBE)", "signs": "agree"}, "reaction_energy_eV": {"rev-vdW-DF2": -0.21, "r²SCAN+rVV10": -0.23, "optB88-vdW": -0.24, "RPBE": -0.05, "range": "0.19 eV, 104% of their mean size (0.03 eV without RPBE)", "signs": "agree"}, "rates": {"about": "By transition-state theory, at kT/h over the highest in free energy of the top and the two sides, with no tunnelling, diffusion or count of equivalent paths. Where two fragments meet, a constant is per site, and is to be multiplied by both coverages. The adsorbate's atoms vibrate harmonically on a rigid slab, with imaginary modes and those under 50 cm⁻¹ raised to that, which understates the entropy of what is loosely bound.", "°C": [200, 300, 400], "forward": {"rev-vdW-DF2_zero_point_change_to_the_top_eV": -0.24, "rev-vdW-DF2_prefactor_over_the_top_at_300_°C_per_s": "1.4e+12", "log10_rate_constant_per_s": {"rev-vdW-DF2": [3.3, 4.9, 6.1], "r²SCAN+rVV10": [1.4, 3.3, 4.7], "optB88-vdW": [4.1, 5.6, 6.6], "RPBE": [3.0, 4.7, 5.8], "range": [2.7, 2.3, 1.9], "range_without_RPBE": [2.7, 2.3, 1.9]}}, "backward": {"rev-vdW-DF2_zero_point_change_to_the_top_eV": -0.09, "rev-vdW-DF2_prefactor_over_the_top_at_300_°C_per_s": "7.6e+12", "log10_rate_constant_per_s": {"rev-vdW-DF2": [0.2, 2.5, 4.1], "r²SCAN+rVV10": [-1.9, 0.7, 2.6], "optB88-vdW": [0.7, 2.9, 4.4], "RPBE": [1.7, 3.7, 5.1], "range": [3.6, 3.0, 2.5], "range_without_RPBE": [2.6, 2.2, 1.8]}}, "from_the_gas": {"about": "Of an ideal gas that is trapped at every collision, and then either leaves or takes this step, on 15 sites a nm².", "collisions_per_site_and_s_at_10_Pa": [20000.0, 18000.0, 16000.0], "log10_chance_per_collision": {"rev-vdW-DF2": [-3.2, -3.1, -3.0], "r²SCAN+rVV10": [-3.3, -3.2, -3.1], "optB88-vdW": [-3.0, -2.9, -2.8], "RPBE": [-8.3, -7.3, -6.6], "range": [5.3, 4.4, 3.8], "range_without_RPBE": [0.3, 0.3, 0.3]}}}, "in_rev-vdW-DF2": {"apart": {"NH3*": "N to 1 Ir", "H*": "H to 1 Ir", "NH2*": "N to 1 Al and 1 Ir"}, "along_the_path": {"before": {"eV_against_the_top_on_the_structures_mesh": -1.02, "parting_N1–H4_Å": 1.03, "bonded": "N to 1 Al"}, "top": {"eV_against_the_top_on_the_structures_mesh": 0.0, "parting_N1–H4_Å": 1.57, "bonded": "N to 1 Al; H to 1 Ir"}, "after": {"eV_against_the_top_on_the_structures_mesh": -1.3, "parting_N1–H4_Å": 3.71, "bonded": "N to 1 Al and 1 Ir; H to 1 Ir"}}, "at_the_top": {"bonds_to_the_slab_Å": {"N1–Al(s)": [1.9], "H4–Ir(s)": [1.77]}, "own_bonds_Å": {"N1–H2": 1.02, "N1–H3": 1.02}, "bader_charge_e": -0.48, "bader_charges_e": {"N1": -1.29, "H2": 0.36, "H3": 0.36, "H4": 0.09}, "work_function_eV": {"clean": 5.22, "with_it": 4.8}, "d_band_centre_of_the_bonded_atoms_when_clean_eV": -1.69, "largest_move_of_a_slab_atom_Å": 0.4, "wavenumbers_cm-1": "800i 123 245 416 485 563 634 832 1054 1485 3358 3470", "structure_Å": "N1 0.00 0.00 2.21; H2 -0.88 -0.08 2.71; H3 0.79 -0.05 2.86; H4 -0.22 1.31 1.37; Al(s) 0.12 -0.56 0.39; Ir(s) -0.74 1.97 -0.20"}}, "notes": ["No barrier was sought between the gas and its adsorbed state."], "run_times": ["a search for a fragment's poses with the learned potential PET-MAD (68 atoms): 61 s on 16 vCPUs (AMD EPYC).", "a search for a step's saddles with the learned potential PET-MAD (68 atoms): 449 s on 16 vCPUs (AMD EPYC).", "rev-vdW-DF2 search for a saddle and its ends in our DFT code, with the learned potential PET-MAD choosing the steps, 2 runs (68 atoms): 360 to 628 s each on 16 vCPUs (AMD EPYC, Intel Xeon).", "rev-vdW-DF2 relaxation of a slab in our DFT code (64 atoms): 18 s on 16 vCPUs (AMD EPYC).", "rev-vdW-DF2 single point on a slab in our DFT code, with a search for lower electronic states, 3 runs (64 to 68 atoms): 18 to 173 s each on 16 vCPUs (AMD EPYC).", "r²SCAN+rVV10 single point on a slab in our DFT code, with a search for lower electronic states, 2 runs (64 to 68 atoms): 67 to 137 s each on 16 vCPUs (AMD EPYC).", "optB88-vdW single point on a slab in our DFT code, with a search for lower electronic states, 2 runs (64 to 68 atoms): 24 to 30 s each on 16 vCPUs (AMD EPYC).", "RPBE single point on a slab in our DFT code, with a search for lower electronic states, 2 runs (64 to 68 atoms): 18 to 54 s each on 16 vCPUs (AMD EPYC).", "searches for saddles and their ends with a learned potential, and not DFT (68 atoms): 12 s on one shared H100.", "rev-vdW-DF2 force constants of an adsorbate by finite differences in our DFT code (68 atoms): 503 s on 16 vCPUs (Intel Xeon)."]}